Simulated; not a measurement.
{"formula": "TiRhGa3", "space_group": "Pm-3m", "property": "electric field gradients and quadrupole couplings", "method": {"name": "r²SCAN", "program": "dft", "known_error": "In our tests on 74 crystals, none a known magnet or with a U, 83 quadrupole couplings lay typically 10% from the measured ones, but small ones can be far off, and in four salts with nearly degenerate d orbitals Fe's Mössbauer splittings were mostly 1.6 to 3 times too large."}, "notes": ["The gradients are for atoms at rest. Vzz is the tensor's principal value of largest size. A coupling is the size of eQVzz/h, for the isotope's tabulated quadrupole moment Q (Stone, IAEA, INDC(NDS)-0833, 2021). A site's number counts its element's sites in the structure's order.", "The remaining notes are on the crystal's structure and ground state.", "r²SCAN can give a metal moments that are too large, or that the real one lacks, and can choose the wrong order."], "caution": "Some of these results are doubtful; see the notes after them.", "values": {"sites": {"Ti": {"Vzz_1e21_V_per_m2": 5.94, "asymmetry": 0.0, "isotope": "49Ti", "quadrupole_coupling_size_MHz": 35.5, "highest_NQR_line_MHz": 7.6}, "Rh": {"Vzz_1e21_V_per_m2": 2.94, "asymmetry": 0.31}, "Ga1": {"Vzz_1e21_V_per_m2": 0.11, "asymmetry": 0.0, "Vzz_axis": "along ⟨100⟩ (towards a neighbouring Ti)", "isotope": "69Ga", "quadrupole_coupling_size_MHz": 0.439, "highest_NQR_line_MHz": 0.219}, "Ga2": {"Vzz_1e21_V_per_m2": 8.66, "asymmetry": 0.02, "Vzz_axis": "along ⟨111⟩", "isotope": "69Ga", "quadrupole_coupling_size_MHz": 35.8, "highest_NQR_line_MHz": 17.9}}}, "structure": {"cell": {"a": 6.106}, "sites": [["Ti", "3c", 0, 0.5, 0.5], ["Rh", "3d", 0.5, 0, 0], ["Ga", "1b", 0.5, 0.5, 0.5], ["Ga", "8g", 0.2231, 0.2231, 0.2231]], "relaxed_in": "r²SCAN", "starting_structure": "a calculated one from the Alexandria database"}, "ground_state": {"method": "r²SCAN", "program": "dft", "energy_above_hull_meV_per_atom": 68, "magnetic_order": "antiferromagnetic"}, "notes_on_the_results": {"notes": ["At Ga1, a coarser mesh of k-points changes the gradient by 23%.", "By Löwdin's projections, Ga1's p orbital along the axis of Vzz holds 0.73 electrons, and the two across it 0.73 each on average; Ga2's p orbital along the axis of Vzz holds 0.64 electrons, and the two across it 0.81 each on average. These counts move charge from anions to cations, so they compare only between sites with like neighbours, and to about 0.03 electron. In our tests an imbalance of under 0.2 electron followed the gradient poorly.", "The structure's symmetry would allow no gradient at Ga1, but the magnetic order, or a distortion too slight to be shown, breaks that symmetry.", "At Ti and Rh, a coarser mesh of k-points may change the gradient by up to a quarter, or by 0.04 × 10²¹ V/m² where it is small.", "The gradients are those of the magnetic state, whose order, uneven filling of the orbitals or slight distortion can give a site a gradient or an asymmetry that the structure's symmetry forbids. Where it makes a site's atoms differ, the largest is given. Vzz runs from +5.48 to +5.94 at Ti and from +2.23 to +2.94 at Rh. An NQR line leaves out the hyperfine field of that order, which would split it."]}, "run_times": {"this_property": ["r²SCAN single point with electric field gradients, 2 runs (30 atoms, spin-polarised): 1.7 min (128 k-points) and 2.9 min (216 k-points) on 16 vCPUs (Intel Xeon).", "r²SCAN single point (30 atoms, 216 k-points, spin-polarised): 4.0 min on 16 vCPUs (Intel Xeon).", "Together these used 2.3 vCPU-hours."]}}